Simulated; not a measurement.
{"material": "amorphous SiO₂", "defect": "Lu in place of Si", "method": "These results are calculated by density functional theory, in the hybrid HSE06 unless a key names another functional. The film is modelled by 6 periodic cells, with no surface, which were chosen from 12 for a low energy, a wide gap and few dangling bonds. First the learned potential PET-MAD-S 1.6 quenched them from the melt at about 80 K/ps, with springs to keep hot anions from pairing. r²SCAN then aged each by keeping whichever of over 100 local disturbances lowered it, and r²SCAN+rVV10 relaxed it to zero stress. Plain r²SCAN then relaxed its atoms once more. Each site is a random Si atom of a cell. The film only relaxes about the defect, and isn't melted or annealed with it, so an impurity that was there during growth may be bonded otherwise. Our plane-wave PAW DFT code relaxed each charge at fixed volume and spin, first in r²SCAN (500 eV) from distorted starts and from the neighbouring charges' structures, and then in HSE06 (450 eV) from the best of those, at the k-point (¼, ¼, ¼), with Γ too for the band edges. Spin–orbit coupling and zero-point motion are left out. Charged cells have Kumagai and Oba's correction, and vertical levels that of Gake et al., both in our own code, with the film's dielectric constants from perturbation theory in r²SCAN, at Γ in one to three of its cells.", "known_error": "In our tests, mostly on vacancies, H and main-group guests in oxides and nitrides, a site's thermodynamic level in HSE06 moved by 0.05 eV in VASP at the same structures (root mean square), by 0.2 in a cell four times as large, and by 0.2 with 60% more starts, which moved a mean of six sites by 0.1. Most hardly moved, and a few by 1 eV or more. Those starts moved HSE06's vertical levels by 0.4 eV, and formation energies in both HSE06 and r²SCAN by 0.2, apart from two sites in Si₃N₄. Where we compared them, HSE06's gaps of such cells lay from about 1.5 eV under measured ones (SiO₂ and AlN) to about 1 over (Nb₂O₅), so whether a level near an edge is in a real film's gap isn't settled.", "check_against_measurements": "In HSE06, eleven vertical levels in amorphous oxides were 0.9 eV from measured absorption, photoemission and detrapping energies (root mean square), which misses our bar of 0.6, though an absorption also has the attraction that these leave out. The error in a change was 1.2 eV, against 2.1 for predicting none. HSE06's thermodynamic levels in two silicate glasses failed against redox potentials in melts: under 80% of pairs were in order, and changes were worse than predicting none. A melt compensates each charge and these cells don't, and the errors follow the defect's charge, by about 1 eV for each unit.", "warnings": ["Some of these results are doubtful; see the notes after them."], "definitions": "A level is the Fermi level at which two relaxed charges are equal in energy, whatever barrier lies between them. A vertical level keeps the atoms of its first charge, and has no attraction between electron and hole. Each method's edges are its own highest filled and lowest empty levels of the same cell with nothing added. They can be tail states, and they and the film's own traps can lie on the miscoordinated atoms that a fast quench leaves. U is the level at which a charge gains an electron less that at which it loses one. It is given only at sites where every carrier is on or beside the defect, and the spin on the Lu changes in both steps with no bond between anions made or broken, so its mean needn't be the difference of the mean levels. A carrier counts as spread if under about half of it lies in a sphere of 15 atoms' volume. So small a cell can't hold a shallow, hydrogen-like state. A state with no unpaired electron is spin-restricted. Each method has its own state of each charge, which is the lowest that it found, except that one with a spread carrier has to be 0.7 eV lower to count, and one with a carrier trapped elsewhere 0.5 eV. Charges that weren't tried can be lower, as the film itself can trap further carriers. A bond is any contact within 0.45 Å of the covalent radii's sum that no third atom bridges at over 80°. Formation energies have the Fermi level at the method's own valence edge, and exchange atoms with hcp Lu and Si. They leave out what the glass itself gained, where undoing the defect shows a gain. If the Lu held all the change, its formal valence would be the charge plus 4. An atom's spin or share is that in its Voronoi cell.", "charges_tried": ["0", "−1"], "site": "4 of 6", "place_angstrom": [10.74, 1.23, 11.89], "bonds_of_the_Si_that_was_there_in_r2scan": "O at 1.60, O at 1.60, O at 1.62, O at 1.63 Å", "the_host_cells_atoms_by_number_of_bonds_in_r2scan": {"O": {"2": 72}, "Si": {"4": 36}}, "structure_before_relaxing_made_from_the_r2scan_host": {"lattice_angstrom": [[11.41, 0.223, 0.147], [0.223, 12.046, -0.093], [0.147, -0.094, 12.041]], "positions_angstrom": {"O1": [6.45, 6.72, 9.76], "O2": [2.23, 5.91, 9.3], "O3": [4.02, 2.93, 5.45], "O4": [10.4, 8.56, 7.47], "O5": [5.74, 7.65, 3.22], "O6": [7.11, 5.96, 4.76], "O7": [0.32, 7.21, 5.34], "O8": [8.82, 6.35, 10.98], "O9": [1.37, 2.46, 5.57], "O10": [2.19, 7.84, 0.59], "O11": [10.82, 7.59, 9.81], "O12": [8.54, 3.82, 3.38], "O13": [9.56, 9.75, 0.67], "O14": [0.62, 6.13, 2.06], "O15": [2.11, 3.49, 10.1], "O16": [2.99, 0.72, 0.73], "O17": [9.32, 1.79, 11.4], "O18": [7.53, 3.39, 10.34], "O19": [2.1, 5.39, -0.1], "O20": [8.38, 8.29, 9.2], "O21": [4.98, 0.57, 4.84], "O22": [0.73, 9.84, 1.33], "O23": [10.17, 10.09, 9.67], "O24": [11.16, 5.97, 7.54], "O25": [3.62, 11.52, 2.97], "O26": [10.0, 3.88, 6.52], "O27": [7.49, 8.54, 4.92], "O28": [10.43, 8.42, 2.69], "O29": [8.2, 3.86, 0.78], "O30": [3.13, 5.92, 2.19], "O31": [2.86, -0.24, 10.22], "O32": [2.95, 11.1, 7.57], "O33": [11.42, 5.29, 10.76], "O34": [10.65, 7.32, 0.34], "O35": [8.27, 2.16, 5.46], "O36": [7.47, 8.48, 11.68], "O37": [3.11, 10.21, 0.08], "O38": [9.35, 5.94, 2.15], "O39": [6.85, 1.59, 12.06], "O40": [8.44, 2.44, 8.03], "O41": [0.8, 11.22, 8.96], "O42": [5.89, 10.27, 3.75], "O43": [2.76, 7.3, 4.4], "O44": [5.35, 11.64, 11.32], "O45": [9.19, 6.81, 5.99], "O46": [11.1, 11.71, 11.49], "O47": [2.26, 4.69, 4.49], "O48": [6.73, 4.58, 8.16], "O49": [2.59, 4.38, 7.09], "O50": [1.54, 11.88, 5.49], "O51": [7.61, 9.15, 2.22], "O52": [5.39, 0.44, 1.81], "O53": [3.8, 2.08, 2.99], "O54": [6.28, 2.6, 3.87], "O55": [11.81, 1.99, 10.95], "O56": [10.29, 11.2, 2.79], "O57": [11.46, 3.49, 8.66], "O58": [3.84, 10.42, 5.31], "O59": [6.74, 5.4, 2.25], "O60": [1.11, 9.35, 10.81], "O61": [11.14, 1.33, 4.03], "O62": [2.44, 7.03, 6.97], "O63": [10.72, 1.42, 1.46], "O64": [1.68, 9.3, 5.96], "O65": [4.7, 5.42, 4.09], "O66": [1.8, 1.4, 8.53], "O67": [9.22, 4.8, 8.84], "O68": [4.54, 5.96, 8.07], "O69": [8.6, 1.27, 3.06], "O70": [7.46, 11.13, 0.4], "O71": [6.77, 7.05, 7.12], "O72": [10.57, 1.37, 6.57], "Si73": [7.89, 2.45, 3.93], "Si74": [8.23, 4.77, 2.11], "Si75": [3.82, 0.72, 2.11], "Si76": [6.12, 0.23, 0.39], "Si77": [1.97, 6.35, 1.17], "Si78": [8.0, 2.65, 11.69], "Si79": [2.95, 5.78, 7.85], "Si80": [3.76, 11.54, 11.54], "Si81": [0.41, 1.15, 5.37], "Si82": [2.25, 11.88, 8.77], "Si83": [7.95, 3.77, 8.85], "Si84": [1.83, 7.72, 5.65], "Si85": [2.46, 10.69, 6.08], "Si86": [10.61, 7.2, 6.61], "Si87": [1.05, 2.46, 9.49], "Si88": [10.56, 6.99, 1.92], "Si89": [4.66, 11.19, 4.19], "Si90": [10.52, 4.55, 7.9], "Si91": [2.54, 3.59, 5.66], "Si92": [7.95, 9.63, 0.71], "Si93": [9.93, 8.66, 9.0], "Si94": [10.43, 6.55, 10.97], "Si95": [10.15, 0.79, 2.86], "Si96": [11.5, 10.68, 10.33], "Si97": [10.6, 9.87, 1.92], "Si98": [6.05, 6.09, 3.54], "Si99": [1.75, 9.32, 0.18], "Si100": [3.17, 5.84, 3.8], "Si101": [6.7, 8.92, 3.54], "Si102": [7.73, 7.46, 10.43], "Si103": [1.66, 4.98, 10.49], "Si104": [4.8, 2.09, 4.31], "Si105": [9.32, 2.41, 6.65], "Si106": [7.63, 7.13, 5.74], "Si107": [6.13, 6.09, 8.27], "Lu108": [10.74, 1.23, 11.89]}}, "gap_in_hse06_ev": 7.47, "gap_in_r2scan_ev": 6.37, "levels": [{"charges": "0/−1", "above_valence_edge_in_hse06_ev": 2.46, "below_conduction_edge_in_hse06_ev": 5.01, "above_valence_edge_in_r2scan_ev": 1.77, "notes_on_hse06": ["Here the spin changes on the atoms beside the Lu, and hardly on the Lu itself."]}], "vertical_levels": [{"from_charge": "0", "to_charge": "−1", "above_valence_edge_in_hse06_ev": 4.68, "below_conduction_edge_in_hse06_ev": 2.8}, {"from_charge": "−1", "to_charge": "0", "above_valence_edge_in_hse06_ev": 0.86, "below_conduction_edge_in_hse06_ev": 6.61}], "states_in_hse06": [{"charge": "0", "unpaired_electrons": 1, "carriers": "on or beside the defect", "lowest_of_the_charges_tried_at_fermi_levels": "below 2.46 eV", "formation_energy_in_r2scan_ev": 2.01, "bonds_of_the_added_Lu": "O at 2.01, O at 2.01, O at 2.12, O at 2.32, O at 2.50 Å", "atoms_with_most_spin": [{"atom": "O55", "spin": 0.53, "from_the_added_atom_angstrom": 2.3, "bonds": "Si at 1.62, Lu at 2.32 Å"}, {"atom": "O17", "spin": 0.41, "from_the_added_atom_angstrom": 2.1, "bonds": "Si at 1.62, Lu at 2.12 Å"}], "other_minima": [{"uncorrected_energy_over_this_in_hse06_ev": 0.21, "unpaired_electrons": 1}, {"uncorrected_energy_over_this_in_hse06_ev": 0.28, "unpaired_electrons": 1}, {"uncorrected_energy_over_this_in_hse06_ev": 0.7, "unpaired_electrons": 1}, {"uncorrected_energy_over_this_in_hse06_ev": 0.82, "unpaired_electrons": 1}], "unpaired_electrons_tried_in_either_method": [1], "starts": {"HSE06": 5, "r²SCAN": 11}, "largest_force_ev_per_angstrom": 0.033, "relaxed_positions_of_atoms_that_moved_over_0.15_angstrom": {"O1": [6.39, 7.01, 9.78], "O2": [2.31, 5.41, 9.36], "O4": [10.27, 8.8, 7.49], "O7": [0.33, 7.53, 5.41], "O8": [8.74, 6.49, 10.86], "O13": [9.54, 9.89, 0.75], "O15": [1.44, 3.11, 10.42], "O16": [3.03, 0.9, 0.41], "O17": [9.93, 2.6, 11.44], "O19": [2.02, 5.22, -0.07], "O20": [8.37, 8.67, 9.36], "O21": [4.95, 0.53, 4.58], "O22": [0.77, 9.71, 1.22], "O23": [10.44, 10.29, 9.7], "O24": [10.98, 6.2, 7.42], "O25": [3.9, 11.65, 2.4], "O26": [9.83, 3.99, 6.44], "O27": [7.24, 8.64, 4.99], "O29": [8.07, 3.74, 0.88], "O31": [3.19, -0.13, 9.97], "O32": [3.34, 11.39, 7.25], "O33": [11.32, 5.39, 10.73], "O34": [10.52, 7.38, 0.31], "O36": [7.44, 8.58, 11.79], "O37": [3.13, 10.29, -0.08], "O39": [7.57, 1.25, 11.72], "O40": [8.32, 2.55, 8.03], "O41": [1.28, 10.94, 8.7], "O42": [5.76, 10.22, 3.54], "O43": [2.77, 7.19, 4.56], "O45": [9.14, 7.11, 5.85], "O46": [12.07, 11.75, 11.35], "O48": [6.75, 4.76, 8.33], "O49": [2.78, 4.25, 7.05], "O50": [1.29, 11.76, 5.71], "O51": [7.68, 9.0, 2.33], "O52": [5.51, 1.17, 1.37], "O53": [3.78, 2.2, 2.86], "O55": [10.98, 1.7, 9.81], "O56": [10.42, 11.08, 2.95], "O57": [11.71, 3.85, 8.27], "O58": [3.47, 10.59, 4.73], "O60": [1.29, 9.12, 10.66], "O61": [10.98, 1.26, 4.29], "O62": [2.27, 6.83, 7.12], "O63": [10.8, 1.32, 1.76], "O64": [2.06, 9.23, 6.26], "O66": [1.83, 1.43, 8.39], "O69": [8.55, 1.1, 3.17], "O70": [7.27, 11.1, 0.8], "O72": [10.54, 1.54, 6.8], "Si75": [3.95, 1.02, 1.77], "Si76": [6.32, 0.32, 0.27], "Si78": [8.32, 2.7, 11.63], "Si79": [2.98, 5.62, 7.9], "Si80": [3.88, 11.58, 11.36], "Si81": [0.32, 1.12, 5.55], "Si82": [2.53, 11.93, 8.54], "Si84": [1.89, 7.7, 5.82], "Si86": [10.52, 7.49, 6.56], "Si87": [0.74, 2.42, 9.05], "Si89": [4.59, 11.24, 3.81], "Si90": [10.46, 4.73, 7.73], "Si92": [7.94, 9.65, 0.88], "Si93": [9.94, 8.91, 9.06], "Si94": [10.35, 6.67, 10.91], "Si95": [10.14, 0.67, 3.04], "Si96": [11.94, 10.67, 10.2], "Si102": [7.69, 7.69, 10.46], "Si103": [1.48, 4.77, 10.56], "Si106": [7.55, 7.25, 5.77], "Si107": [6.11, 6.25, 8.35], "Lu108": [11.72, 1.63, 12.0]}}, {"charge": "−1", "unpaired_electrons": 0, "lowest_of_the_charges_tried_at_fermi_levels": "above 2.46 eV", "formation_energy_in_r2scan_ev": 3.78, "correction_included_in_hse06_ev": 0.21, "bonds_of_the_added_Lu": "O at 2.02, O at 2.02, O at 2.07, O at 2.10 Å", "other_minima": [{"uncorrected_energy_over_this_in_hse06_ev": 0.09, "unpaired_electrons": 0}], "unpaired_electrons_tried_in_either_method": [0], "starts": {"HSE06": 3, "r²SCAN": 9}, "largest_force_ev_per_angstrom": 0.02, "relaxed_positions_of_atoms_that_moved_over_0.15_angstrom": {"O1": [6.43, 6.96, 9.72], "O2": [2.45, 5.63, 9.42], "O3": [4.12, 2.79, 5.43], "O4": [10.31, 8.82, 7.44], "O5": [5.74, 7.52, 2.96], "O7": [0.35, 7.47, 5.37], "O8": [8.78, 6.46, 10.84], "O9": [1.48, 2.35, 5.64], "O12": [8.6, 3.67, 3.39], "O13": [9.51, 9.92, 0.73], "O15": [1.8, 3.27, 10.26], "O16": [2.86, 0.81, 0.7], "O17": [8.9, 1.4, 11.55], "O19": [2.08, 5.24, -0.02], "O20": [8.38, 8.56, 9.25], "O21": [4.98, 0.44, 4.68], "O22": [0.7, 9.6, 1.27], "O23": [10.33, 10.21, 9.72], "O24": [10.78, 6.23, 7.39], "O25": [3.3, 11.68, 2.99], "O26": [9.85, 3.95, 6.5], "O27": [7.08, 8.69, 4.85], "O28": [10.29, 8.36, 2.65], "O30": [3.03, 5.93, 2.32], "O31": [2.8, 0.04, 10.23], "O32": [3.29, 11.25, 7.61], "O34": [10.52, 7.37, 0.3], "O39": [6.47, 1.73, 12.15], "O41": [1.06, 11.06, 8.79], "O42": [5.42, 10.11, 3.37], "O43": [2.83, 7.23, 4.61], "O45": [9.13, 7.32, 5.68], "O46": [11.78, 11.65, 11.47], "O47": [2.33, 4.61, 4.62], "O48": [6.88, 4.76, 8.27], "O49": [2.91, 4.2, 7.16], "O50": [1.46, 11.75, 5.84], "O51": [7.53, 9.28, 2.22], "O52": [5.19, 0.31, 1.82], "O55": [11.05, 2.15, 9.9], "O56": [10.44, 11.06, 2.96], "O57": [11.86, 4.0, 8.21], "O59": [6.76, 5.21, 2.28], "O60": [1.24, 9.13, 10.67], "O61": [11.07, 1.13, 4.42], "O62": [2.27, 6.74, 7.11], "O63": [10.88, 1.44, 1.91], "O64": [1.95, 9.18, 6.41], "O66": [1.83, 1.48, 8.32], "O67": [9.39, 4.66, 8.96], "O69": [8.63, 1.05, 3.24], "O70": [7.35, 11.24, 0.39], "O72": [10.62, 1.52, 6.87], "Si73": [7.96, 2.3, 3.99], "Si74": [8.26, 4.61, 2.12], "Si75": [3.66, 0.78, 2.1], "Si76": [5.96, 0.28, 0.4], "Si78": [7.83, 2.52, 11.73], "Si79": [3.06, 5.62, 7.93], "Si81": [0.43, 1.08, 5.65], "Si82": [2.36, 12.01, 8.7], "Si84": [1.88, 7.67, 5.86], "Si85": [2.56, 10.66, 6.29], "Si86": [10.49, 7.52, 6.49], "Si87": [0.88, 2.57, 9.08], "Si89": [4.44, 11.16, 4.04], "Si90": [10.5, 4.72, 7.78], "Si91": [2.67, 3.46, 5.73], "Si92": [7.91, 9.78, 0.72], "Si93": [9.95, 8.84, 9.01], "Si95": [10.23, 0.66, 3.1], "Si96": [11.79, 10.65, 10.27], "Si101": [6.46, 8.91, 3.36], "Si102": [7.73, 7.64, 10.41], "Si103": [1.63, 4.84, 10.56], "Si106": [7.53, 7.33, 5.63], "Lu108": [10.88, 1.48, 11.88]}}], "notes_on_the_results": {"warnings": ["HSE06 often shares a hole between two O in silica, as at five of our six sites of Al there, where spin resonance finds it on one."]}}